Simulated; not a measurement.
{"formula": "Fe4CoB2P", "space_group": "I4/mcm", "property": "Bader charges", "method": {"name": "r²SCAN, with Bader's analysis of the density", "program": "our DFT code", "known_error": "In our tests on over 100 crystals, our DFT code's and VASP's mean charges of an element differed by 0.01 e in the median, and by about 0.3 e at most, in perchlorates, where our DFT code's match a calculation with all the electrons."}, "notes": ["A Bader charge is not an oxidation state: in a salt it's usually smaller, and in an alloy it also counts how the atoms share the space.", "Our own script averages the atoms' charges, and gives any maximum of the density on a bond between two like atoms of a non-metal or metalloid to those atoms.", "Electrons between the atoms, as in an electride, count as an atom's unless the density has a maximum there.", "The remaining notes are on the crystal's structure and ground state.", "r²SCAN puts the magnetic metals Cr, Fe and Co too low in energy beside many of their compounds, so one that has been made can seem unstable, most of all where that element is among its competing phases.", "r²SCAN can give a metal moments that are too large, or that the real one lacks, and can choose the wrong order."], "values": {"mean_charges_e": {"Fe": 0.47, "Co": 0.16, "B": -0.57, "P": -0.91}, "mean_basin_volumes_Å3": {"Fe": 9.5, "Co": 9.0, "B": 7.7, "P": 13.4}}, "structure": {"cell": {"a": 5.398, "c": 10.393}, "sites": [["Fe", "16l", 0.1682, 0.6682, 0.14], ["Co", "4c", 0, 0, 0], ["B", "8h", 0.3795, 0.8795, 0], ["P", "4a", 0, 0, 0.25]], "relaxed_in": "r²SCAN", "starting_structure": "a calculated one from the Materials Project"}, "ground_state": {"method": "r²SCAN", "program": "our DFT code", "energy_above_hull_meV_per_atom": 59, "magnetic_order": "ferromagnetic"}, "run_times": {"this_property": ["Our DFT code, r²SCAN single point with Bader charges (16 atoms, 600 k-points, spin-polarised): 34 s on 16 vCPUs (AMD EPYC)."]}}